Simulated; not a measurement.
{"formula": "HfAu2Zn8", "space_group": "Immm", "property": "Mössbauer parameters", "of": {"nucleus": "197Au"}, "method": {"name": "r²SCAN", "program": "dft", "known_error": "Those of linear gold(I) were 11 to 38% too small, and those of square-planar gold(III) up to 1.9 mm/s off, most of all where the measured one is near zero."}, "notes": ["Spin–orbit coupling is left out, which can move the gradients at and beside Hf and Au. In our tests it moved some heavy elements' by next to nothing, and Bi's in Bi₂Se₃ by over half.", "The line was fitted to shifts from −1.47 to +2.45 mm/s, so one outside that range may be further off."], "structure": {"cell": {"a": 4.432, "b": 7.247, "c": 10.941}, "sites": [["Hf", "2a", 0, 0, 0], ["Au", "4h", 0, 0.2169, 0.5], ["Zn", "4i", 0, 0, 0.2815], ["Zn", "4j", 0.5, 0, 0.1629], ["Zn", "8l", 0, 0.3221, 0.1333]], "relaxed_in": "r²SCAN", "starting_structure": "a calculated one from the Alexandria database"}, "values": {"sites": {"Au": {"isomer_shift_mm_per_s": null, "quadrupole_splitting_mm_per_s": -1.39, "Vzz_1e21_V_per_m2": -13.1, "asymmetry": 0.08, "Vzz_axis": "along a"}}}, "ground_state": {"method": "r²SCAN", "program": "dft", "energy_above_hull_meV_per_atom": 76, "magnetic_order": "none"}, "notes_on_the_results": {"notes": ["The parameters are for atoms at rest. Velocities are for the γ ray of 77.3 keV. The splitting has the sign of eQVzz, for the ground level's tabulated quadrupole moment Q of +547 mb (Stone, IAEA, INDC(NDS)-0833, 2021).", "At Au the isomer shift comes out as +2.92 mm/s.", "At Au, a coarser mesh of k-points changes the quadrupole splitting by 0.09 mm/s.", "By Löwdin's projections in the DFT code, Au's d orbitals hold 9.73 electrons, and dxy + dx²−y² − (dxz + dyz)/2 − dz² is +0.01, with z along the axis of Vzz. These counts move charge from anions to cations, so they compare only between sites with like neighbours, and to about 0.03 electron. A positive imbalance makes Vzz more positive, but uneven p orbitals, which aren't counted, often outweigh it.", "The isomer shift is against a source in Pt, from the density at the nucleus by a straight line that is fitted to the measured shifts of 12 sites. It misses those by nearly a fifth of their range, so the shift isn't given as a value."]}, "run_times": {"this_property": ["r²SCAN single point with electric field gradients (11 atoms, 1,080 k-points): 30 s on 4 vCPUs (AMD EPYC).", "r²SCAN single point with electric field gradients on a coarser k-mesh as a check (11 atoms, 540 k-points): 53 s on 4 vCPUs (Intel Xeon).", "r²SCAN single point (11 atoms, 540 k-points): 34 s on 4 vCPUs (AMD EPYC).", "Together these used 7.8 vCPU-minutes."]}}